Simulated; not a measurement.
{"formula": "C12H18Cl3NO2Si2Ti", "space_group": "P-1", "property": "refractive index and optical absorption", "method": {"name": "r²SCAN+rVV10 by independent particles, moved to HSE06's gap, without excitons, local fields, phonons or spin–orbit coupling", "program": "dft", "known_error": "In our tests on three crystals of molecules or rare-gas atoms the refractive index was 6 to 9% too high, partly because their relaxed cells are denser than the measured ones."}, "notes": ["The onsets rest on HSE06's gap, which is too narrow in such crystals, and leave out excitons, which lower a real edge and so take back much of that error, or reverse it. In our two tests, that gap lay 0.3 and 0.4 eV above the measured edge of absorption.", "The remaining notes are on the crystal's structure and ground state.", "In a crystal of molecules, the gap in r²SCAN+rVV10 was typically 35 to 45% narrower than by G₀W₀ in our tests."], "caution": "Some of these results are doubtful; see the notes after them.", "structure": {"cell": {"a": 6.595, "b": 9.376, "c": 14.85, "alpha": 98.07, "beta": 90.27, "gamma": 97.13}, "sites": [["N", "2i", 0.1766, 0.2176, 0.2725], ["H", "2i", 0.0247, 0.3625, 0.4902], ["H", "2i", 0.0429, 0.3948, 0.9364], ["H", "2i", 0.1749, 0.7833, 0.5216], ["H", "2i", 0.1076, 0.0202, 0.94], ["H", "2i", 0.1549, 0.0728, 0.8319], ["H", "2i", 0.1674, 0.8111, 0.3584], ["H", "2i", 0.1722, 0.3824, 0.6864], ["H", "2i", 0.1466, 0.6655, 0.6046], ["H", "2i", 0.21, 0.9007, 0.8545], ["H", "2i", 0.2724, 0.8716, 0.1961], ["H", "2i", 0.2983, 0.0783, 0.4996], ["H", "2i", 0.3807, 0.9254, 0.0958], ["H", "2i", 0.437, 0.0669, 0.3974], ["H", "2i", 0.4289, 0.2369, 0.4647], ["H", "2i", 0.4777, 0.2137, 0.7021], ["H", "2i", 0.4533, 0.3847, 0.9151], ["H", "2i", 0.4842, 0.0091, 0.203], ["H", "2i", 0.4377, 0.7625, 0.9511], ["Ti", "2i", 0.3353, 0.3885, 0.2573], ["Si", "2i", 0.1048, 0.157, 0.3776], ["Si", "2i", 0.1606, 0.1013, 0.1676], ["C", "2i", 0.0154, 0.8363, 0.3458], ["C", "2i", 0.0413, 0.0273, 0.6496], ["C", "2i", 0.0628, 0.7199, 0.5589], ["C", "2i", 0.1032, 0.9808, 0.8671], ["C", "2i", 0.1616, 0.2656, 0.6774], ["C", "2i", 0.1519, 0.3482, 0.9741], ["C", "2i", 0.2392, 0.2286, 0.0834], ["C", "2i", 0.317, 0.1855, 0.6857], ["C", "2i", 0.3423, 0.9648, 0.1657], ["C", "2i", 0.3394, 0.1325, 0.4405], ["C", "2i", 0.3558, 0.3407, 0.9652], ["C", "2i", 0.4116, 0.2637, 0.0349], ["O", "2i", 0.0775, 0.2807, 0.0435], ["O", "2i", 0.2488, 0.0415, 0.6691], ["Cl", "2i", 0.2083, 0.5547, 0.1857], ["Cl", "2i", 0.3417, 0.6506, 0.7691], ["Cl", "2i", 0.3631, 0.5117, 0.3962]], "relaxed_in": "r²SCAN+rVV10", "starting_structure": "a measured one from the Crystallography Open Database"}, "values": {"refractive_index_at_long_wavelengths": 1.75, "electronic_permittivity": 3.06, "refractive_index_at_589_nm": 1.8, "refractive_index_at_589_nm_by_polarisation": {"at 51° from c": 1.76, "at 40° from a": 1.8, "at 30° from b": 1.84}, "birefringence_at_long_wavelengths": 0.067, "birefringence_at_589_nm": 0.077, "abbe_number": 19, "onset_of_direct_absorption_at_1_per_μm_eV": 3.1, "onset_above_band_gap_eV": 0.1, "onset_of_direct_absorption_at_10_per_μm_eV": 4.15, "direct_absorption_at_589_nm_per_μm": 0, "efficiency_of_an_ideal_solar_cell_0.5_μm_thick_by_direct_absorption_percent": 2.7}, "ground_state": {"method": "r²SCAN+rVV10", "program": "dft", "energy_above_hull_meV_per_atom": 261, "magnetic_order": "none"}, "notes_on_the_results": {"notes": ["Every transition is moved up by 0.91 eV, which makes the least direct gap 3.01 eV, as in HSE06. That is also its band gap, to within 0.02 eV.", "The transition across r²SCAN+rVV10's least direct gap, at Γ, is forbidden or nearly so: its Kane energy 2|p|²/m is under 0.01 eV. The first transition at that point whose mean Kane energy is 1 eV or more lies 2.23 eV higher.", "Some polarisation reaches 1 per μm at 3.08 eV, but from 3.67 to 3.86 eV none does, and only at 3.94 eV do they all. The first polarisation lies at 34° from b and the last at 34° from a, 84° apart. In between, the strongest absorption falls back to 0.00 per μm, at 3.76 eV.", "Up to 10 eV, the mean ε₂, smoothed by 0.1 eV, has 6 peaks, of which the lowest in energy and the most prominent are 0.24 at 3.5 eV, 1.5 at 4.3 eV, 2.6 at 5.9 eV and 2.8 at 7.2 eV.", "Sunlight (AM1.5G) offers 1.8 mA/cm² above the band gap of 3.00 eV, of which a film 500 nm thick on a mirror, with no reflection at its front, absorbs 1.1. With only the radiative loss of a perfect absorber with that gap, a film's efficiency would be 2.7%.", "A weaker band lies below the main absorption, and the onset at 1 per μm may be either's."]}, "run_times": {"this_property": ["HSE06 single point with band energies (78 atoms, 8 k-points, bands at 5 k-points): 83 s on 32 vCPUs (Intel Xeon).", "r²SCAN+rVV10 single point with independent-particle optics (78 atoms, 24 k-points, 12-point k-mesh for the optics, 339 bands, k·p interpolation between the k-points): 2.1 min on 16 vCPUs (Intel Xeon).", "r²SCAN+rVV10 single point with independent-particle optics (78 atoms, 24 k-points, 1 k-point for the optics, 114 empty bands): 1.9 min on 16 vCPUs (Intel Xeon).", "Together these used 1.8 vCPU-hours."]}}